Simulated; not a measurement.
{"formula": "Hf3PtCu2", "space_group": "P-3m1", "property": "relaxed structure and formation energy", "method": {"name": "r²SCAN", "program": "dft", "known_error": "On alloys and other crystals with few anions or none in our tests, it missed measured formation enthalpies by 0.05 eV per atom and volumes by 1.5% on average. Its competing phases and elements may have used any of our builds. Put on one zero, their energies agreed within 0.13 meV per atom in nine of ten, but about one magnetic run in fifty ended in another state."}, "notes": ["A learned potential took the relaxation's first steps, and DFT finished it. No distortion of lower symmetry was looked for, except any that an order of spins or orbitals brings, so the crystal may be unstable against one.", "The values with spin–orbit coupling rest on a further run, with no atom moved. All the others leave it out.", "The hull is built from a list of measured and predicted phases of these elements, in the same method. Most of those were relaxed by a learned potential and then loosely by DFT, which in a few left the potential's cell as it was.", "In our tests the cohesive energies of 22 transition metals missed by 0.4 eV per atom on average, and a compound carries its elements' errors in proportion.", "The states at the Fermi level are averaged over about 0.1 eV.", "A label such as Hf1 counts that element's sites, in the structure's order.", "The formation energy is relative to hcp Hf, fcc Pt and fcc Cu.", "Our list of phases has no other structure of this formula, so none was compared."], "structure": {"cell": {"a": 4.593, "c": 5.689}, "sites": [["Hf", "1a", 0, 0, 0], ["Hf", "2d", "1/3", "2/3", 0.3352], ["Pt", "1b", 0, 0, 0.5], ["Cu", "2d", "1/3", "2/3", 0.8664]], "relaxed_in": "r²SCAN", "before_relaxation": {"source": "a calculated one from the Alexandria database", "space_group": "P-3m1", "cell": {"a": 4.627, "c": 5.685}, "sites": [["Hf", "1a", 0, 0, 0], ["Hf", "2d", "1/3", "2/3", 0.3356], ["Pt", "1b", 0, 0, 0.5], ["Cu", "2d", "1/3", "2/3", 0.8602]]}}, "values": {"formation_energy_eV_per_atom": -0.439, "energy_above_hull_meV_per_atom": 87, "cohesive_energy_eV_per_atom": 5.86, "band_gap_eV": 0.0, "states_at_fermi_level_per_eV_per_atom": 0.84, "unenhanced_sommerfeld_coefficient_mJ_per_K2_per_mol_of_atoms": 1.97, "density_g_per_cm3": 13.7, "volume_Å3_per_atom": 17.32, "magnetic_order": "none", "formation_energy_with_spin_orbit_eV_per_atom": -0.447, "band_gap_with_spin_orbit_eV": 0.0, "states_at_fermi_level_with_spin_orbit_per_eV_per_atom": 0.82, "dimensions_of_bonding": 3, "is_polar": false, "nearest_neighbours_Å": {"Hf–Cu": 2.67, "Hf–Pt": 2.81}, "neighbours": {"Hf1": "6 Cu at 2.76 Å, 2 Pt at 2.84 Å and 6 Hf at 3.27 Å", "Hf2": "5 Cu (1 at 2.67, 3 at 2.89 and 1 at 3.02 Å), 3 Pt at 2.81 Å and 6 Hf (3 at 3.25 and 3 at 3.27 Å)", "Pt": "8 Hf (6 at 2.81 and 2 at 2.84 Å) [cube]", "Cu": "8 Hf at 2.67 to 3.02 Å and 3 Cu at 3.06 Å"}, "shortest_distances_of_other_pairs_Å": {"Pt–Cu": 3.37}, "lowest_mixture_of_other_formulas": [{"formula": "Hf7Cu10", "space_group": "Cmce", "share_of_atoms": 0.436, "formation_energy_eV_per_atom": -0.19, "structure_is_from": "the Materials Project"}, {"formula": "HfPt", "space_group": "Cmcm", "share_of_atoms": 0.333, "formation_energy_eV_per_atom": -1.221, "structure_is_from": "the Materials Project"}, {"formula": "Hf2Cu", "space_group": "I4/mmm", "share_of_atoms": 0.231, "formation_energy_eV_per_atom": -0.153, "structure_is_from": "the Materials Project"}], "energy_above_that_mixture_meV_per_atom": 87}, "notes_on_the_results": {"notes": ["No lower state came from starting with parallel or opposed spins."]}, "run_times": {"relaxation_and_ground_state": ["The learned potential PET-MAD, first guess at the structure, which DFT may not use (6 atoms): 18 s on 4 vCPUs (AMD EPYC).", "r²SCAN single point, 15 runs: from 9 s (6 atoms, 384 k-points, light settings) to 28 s (12 atoms, 192 k-points, spin-polarised, light settings) on 4 vCPUs, summing to 4.4 min.", "r²SCAN single point, 2 runs (12 atoms, 192 k-points, spin-polarised, light settings): 16 to 19 s each on 16 vCPUs (AMD EPYC).", "r²SCAN relaxation (6 atoms, 448 k-points, 5 steps): 20 s on 4 vCPUs (AMD EPYC).", "r²SCAN single point with band energies (6 atoms, 525 k-points, bands at 231 k-points): 23 s on 4 vCPUs (Intel Xeon).", "r²SCAN single point with density of states (6 atoms, 240 k-points, 1,920-point k-mesh for the density of states): 14 s on 4 vCPUs (AMD EPYC).", "r²SCAN+SOC single point with density of states (6 atoms, 240 k-points, 1,920-point k-mesh for the density of states): 22 s on 16 vCPUs (AMD EPYC).", "Together these used 38 vCPU-minutes."]}}